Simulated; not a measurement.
{"formula": "Ca3Rh4Ge4", "space_group": "Immm", "property": "relaxed structure and formation energy", "method": {"name": "r²SCAN", "program": "dft", "known_error": "On alloys and other crystals with few anions or none in our tests, it missed measured formation enthalpies by 0.05 eV per atom and volumes by 1.5% on average. Its competing phases and elements may have used any of our builds. Put on one zero, their energies agreed within 0.13 meV per atom in nine of ten, but about one magnetic run in fifty ended in another state."}, "notes": ["A learned potential took the relaxation's first steps, and DFT finished it. No distortion of lower symmetry was looked for, except any that an order of spins or orbitals brings, so the crystal may be unstable against one.", "The hull is built from a list of measured and predicted phases of these elements, in the same method. Most of those were relaxed by a learned potential and then loosely by DFT, which in a few left the potential's cell as it was.", "In our tests the cohesive energies of 22 transition metals missed by 0.4 eV per atom on average, and a compound carries its elements' errors in proportion.", "The states at the Fermi level are averaged over about 0.1 eV.", "A label such as Ca1 counts that element's sites, in the structure's order.", "The formation energy is relative to fcc Ca, fcc Rh and diamond Ge."], "values": {"formation_energy_eV_per_atom": -0.793, "energy_above_hull_meV_per_atom": 54, "cohesive_energy_eV_per_atom": 4.75, "band_gap_eV": 0.0, "states_at_fermi_level_per_eV_per_atom": 0.41, "unenhanced_sommerfeld_coefficient_mJ_per_K2_per_mol_of_atoms": 0.96, "density_g_per_cm3": 6.37, "volume_Å3_per_atom": 19.49, "magnetic_order": "none", "dimensions_of_bonding": 3, "is_polar": false, "nearest_neighbours_Å": {"Rh–Ge": 2.39, "Ca–Rh": 3.14, "Ca–Ge": 3.18}, "neighbours": {"Ca1": "8 Ge at 3.19 Å and 4 Rh at 3.26 Å", "Ca2": "8 Rh (4 at 3.14, 2 at 3.30 and 2 at 3.38 Å) and 6 Ge (2 at 3.18 and 4 at 3.21 Å)", "Rh1": "4 Ge (2 at 2.43 and 2 at 2.46 Å), 4 Rh at 2.93 Å and 4 Ca (2 at 3.30 and 2 at 3.38 Å)", "Rh2": "3 Ge (2 at 2.39 and 1 at 2.45 Å) and 6 Ca (4 at 3.14 and 2 at 3.26 Å)", "Ge1": "2 Rh at 2.39 Å, 1 Ge at 2.49 Å and 6 Ca (2 at 3.18 and 4 at 3.19 Å)", "Ge2": "5 Rh (2 at 2.43, 1 at 2.45 and 2 at 2.46 Å) and 4 Ca at 3.21 Å"}, "lowest_mixture_of_other_formulas": [{"formula": "CaRh2Ge2", "space_group": "I4/mmm", "share_of_atoms": 0.682, "formation_energy_eV_per_atom": -0.867, "structure_is_from": "the Materials Project"}, {"formula": "Ca3Rh2Ge2", "space_group": "Pbcm", "share_of_atoms": 0.318, "formation_energy_eV_per_atom": -0.805, "structure_is_from": "Alexandria"}], "energy_above_that_mixture_meV_per_atom": 54}, "structure": {"cell": {"a": 4.075, "b": 4.215, "c": 24.969}, "sites": [["Ca", "2a", 0, 0, 0], ["Ca", "4j", 0.5, 0, 0.1452], ["Rh", "4i", 0, 0, 0.2489], ["Rh", "4j", 0.5, 0, 0.4002], ["Ge", "4i", 0, 0, 0.4501], ["Ge", "4j", 0.5, 0, 0.3022]], "relaxed_in": "r²SCAN", "before_relaxation": {"source": "a calculated one from the Alexandria database", "space_group": "Immm", "cell": {"a": 4.148, "b": 4.204, "c": 25.114}, "sites": [["Ca", "2a", 0, 0, 0], ["Ca", "4j", 0.5, 0, 0.1457], ["Rh", "4i", 0, 0, 0.2494], ["Rh", "4j", 0.5, 0, 0.4006], ["Ge", "4i", 0, 0, 0.4497], ["Ge", "4j", 0.5, 0, 0.3027]]}}, "notes_on_the_results": {"notes": ["Another structure of this formula, one built by analogy with a form of Ca₃Ir₄Ge₄, in space group I-43m, lies 35 meV per atom below the crystal. That structure has a formation energy of −0.828 eV per atom and 19.7 Å³ per atom, and is listed with 11 atoms in its primitive cell. On its own mesh of k-points, that structure's gap is zero in r²SCAN.", "No lower state came from starting with parallel or opposed spins."]}, "run_times": {"relaxation_and_ground_state": ["The learned potential PET-MAD, first guess at the structure, which DFT may not use (11 atoms): 14 s on 4 vCPUs (AMD EPYC).", "r²SCAN single point, 8 runs (11 atoms): from 14 s (144 k-points, light settings) to 47 s (144 k-points, spin-polarised, light settings) on 4 vCPUs (Intel Xeon), summing to 3.7 min.", "r²SCAN single point, 4 runs (22 atoms, spin-polarised, light settings): from 22 s (72 k-points) to 39 s (100 k-points) on 16 vCPUs (Intel Xeon), summing to 2.1 min.", "r²SCAN relaxation (11 atoms, 200 k-points, 5 steps): 13 s on 16 vCPUs (Intel Xeon).", "r²SCAN single point with band energies (11 atoms, 200 k-points, bands at 174 k-points): 20 s on 16 vCPUs (Intel Xeon).", "Together these used 58 vCPU-minutes."]}}